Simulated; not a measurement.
{"formula": "Ba2AcMoO6", "space_group": "P2_1/c", "property": "a calculation that gave no result", "of": {"calculation": "magnetocrystalline anisotropy", "settings": {"functional": "r2SCAN", "self-consistent": false}}, "method": {"name": "magnetocrystalline anisotropy, for the crystal as relaxed in r²SCAN+U (U = 2.7 eV on Mo)", "program": "dft"}, "notes": ["The remaining notes are on the crystal's structure and ground state.", "The gap in r²SCAN+U may be too narrow, but a U on Mo or W can also open a gap in a crystal that is really a metal.", "r²SCAN+U can choose the wrong magnetic order, or give one to a crystal that really has none.", "A U can give moments to a compound with one d electron that really has none, as it does the metal SrVO₃, and VO₂, whose ions really pair."], "caution": "The crystal's structure or ground state is in some doubt; see the notes after the results.", "structure": {"cell": {"a": 6.176, "b": 6.129, "c": 10.652, "beta": 124.67}, "sites": [["Ba", "4e", 0.257, 0.0251, 0.7537], ["Ac", "2a", 0, 0, 0], ["Mo", "2d", 0.5, 0, 0.5], ["O", "4e", 0.2028, 0.0152, 0.2753], ["O", "4e", 0.2883, 0.6857, 0.0354], ["O", "4e", 0.3498, 0.2364, 0.0396]], "relaxed_in": "r²SCAN+U (U = 2.7 eV on Mo)", "starting_structure": "a calculated one from the Alexandria database"}, "ground_state": {"method": "r²SCAN+U", "program": "dft", "energy_above_hull_meV_per_atom": 51, "magnetic_order": "ferromagnetic", "kind_of_order_is_decided_in_this_method": false}, "notes_on_the_results": {"notes": ["The anisotropy is not settled, since r²SCAN loses the gap that the crystal has in its ground state; and since the spins' response to spin–orbit coupling could not be solved in second variation. The finest k-mesh has 108 points, with a smearing of 0.1 eV.", "The remaining notes are on the crystal's structure and ground state.", "Started from a learned potential's guess instead, DFT relaxes the crystal into another form, with space group C2/m and 16.58 Å³ per atom, which is 3 meV per atom lower.", "The magnetic order is undecided, since the lowest states are too close to rank with confidence.", "The gap depends on the order: in r²SCAN+U and on the same k-points, another state, with opposed spins and no net moment, has a gap that is 0.22 eV wider."]}, "run_times": {"this_calculation": ["r²SCAN single point with force-theorem magnetic anisotropy, stopped by an error (20 atoms, 48 k-points, spin-polarised): 59 s on 16 vCPUs (Intel Xeon).", "r²SCAN single point, 2 runs (20 atoms, spin-polarised): 30 s (48 k-points) and 57 s (108 k-points) on 16 vCPUs (Intel Xeon).", "pymatgen, Ewald sums of magnetic dipoles: 1 s on 4 vCPUs (AMD EPYC).", "Together these used 39 vCPU-minutes."]}}